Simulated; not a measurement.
{"formula": "K2PmTbO4", "space_group": "P2/m", "property": "band gap", "method": {"name": "HSE06, without phonons or spin–orbit coupling", "program": "our DFT code", "known_error": "In our tests on crystals other than halides to which it gave 4 to 6 eV, HSE06 missed 14 measured band gaps by 0.4 eV on average, nearly always too narrow, and 28 edges of absorption by as much, either way."}, "notes": ["Real 4f levels can lie within the gap, and absorb light below it.", "Coordinates of k are in the reciprocal axes of the conventional cell.", "The remaining notes are on the crystal's structure and ground state.", "Pm and Tb are calculated as trivalent, with their 4f electrons held in the core, so those moments and levels are left out. Their PAW files are pslibrary's, regenerated with an added f projector that was set by agreement with VASP."], "structure": {"cell": {"a": 6.122, "b": 3.533, "c": 6.544, "beta": 108.16}, "sites": [["K", "1a", 0, 0, 0], ["K", "1e", 0.5, 0.5, 0], ["Pm", "1f", 0, 0.5, 0.5], ["Tb", "1g", 0.5, 0, 0.5], ["O", "2m", 0.2368, 0, 0.6904], ["O", "2n", 0.2767, 0.5, 0.3114]], "relaxed_in": "r²SCAN", "starting_structure": "a calculated one from the Alexandria database"}, "values": {"band_gap_eV": 5.28, "gap_type": "indirect, but nearly direct", "valence_top_at": "Γ", "conduction_bottom_at": "zone-boundary point k = (0.5, 0.5, −0.5)", "least_direct_gap_eV": 5.3, "least_direct_gap_at": "Γ"}, "ground_state": {"method": "r²SCAN", "program": "our DFT code", "energy_above_hull_meV_per_atom": 5, "band_gap_eV": 4.24, "magnetic_order_without_4f_moments": "none"}, "notes_on_the_results": {"notes": ["The remaining notes are on the crystal's structure and ground state.", "Tb's filled 4f level can really lie above the anions' bands, and narrow the gap greatly. Tb₂O₃'s measured optical gap is 3.8 eV (quoted by Gillen et al., arXiv:1208.0503), while in our test HSE06 gave 5.1 with Tb's 4f shell frozen."]}, "run_times": {"this_property": ["Our DFT code, HSE06 single point with band energies (8 atoms, 48 k-points, bands at 4 k-points): 53 s on 16 vCPUs (Intel Xeon)."]}}